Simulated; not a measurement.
{"formula": "La3Rh", "space_group": "Cmcm", "property": "plasma frequency and Fermi velocity", "method": {"name": "r²SCAN", "program": "The DFT code and BoltzTraP2 26.3.1", "known_error": "In our tests on 28 metals, its plasma frequencies missed the measured ones by 13% in the median and were mostly too high, most of all in the magnets Fe and FeSn, at 1.7 and 2.6 times the measured."}, "notes": ["BoltzTraP2 interpolated the bands from 1020 irreducible k-points. The sums over the Fermi surface are at 300 K, without spin–orbit coupling. The plasma frequency is Drude's, unscreened. All electrons are taken to have one mean free path λ, which isn't calculated. Correlations that make electrons heavier are left out.", "These are the figures of the magnetic order that is given, and can change much with that order."], "caution": "The crystal's structure or ground state is in some doubt; see the notes after the results.", "values": {"plasma_frequency_eV": 2.81, "rms_fermi_velocity_1e5_m_per_s": 2.88, "resistivity_times_mean_free_path_1e-16_ohm_m2": 19.4, "lowest_plasma_frequency_eV": 2.67, "highest_plasma_frequency_eV": 2.98, "resistivity_times_mean_free_path_along_best_axis_1e-16_ohm_m2": 17.4, "resistivity_times_mean_free_path_along_worst_axis_1e-16_ohm_m2": 21.4, "spin_polarisation_of_current_percent": 8}, "structure": {"cell": {"a": 3.922, "b": 12.452, "c": 10.395}, "sites": [["La", "4c", 0, 0.0916, 0.25], ["La", "8f", 0, 0.3568, 0.07], ["Rh", "4c", 0, 0.7672, 0.25]], "relaxed_in": "r²SCAN", "starting_structure": "a calculated one from the Alexandria database"}, "ground_state": {"method": "r²SCAN", "program": "dft", "energy_above_hull_meV_per_atom": 38, "magnetic_order": "ferromagnetic"}, "notes_on_the_results": {"notes": ["The plasma frequency is 2.98 eV along a, 2.77 along b and 2.67 along c, with a root mean square of 2.81.", "The resistivity times λ is 17.4 × 10⁻¹⁶ Ω m² along a, 19.8 along b and 21.4 along c, with a harmonic mean of 19.4.", "The mean plasma frequency is 2.06 eV for the majority spin and 1.91 eV for the minority spin, which add in squares. In these sums the two spins have 0.58 and 0.57 states per eV and atom, with root-mean-square velocities of 2.97 and 2.79 × 10⁵ m/s. With one relaxation time, the current's spin polarisation is 8%, in favour of the majority spin.", "The remaining notes are on the crystal's structure and ground state.", "Another structure of this formula, one built by analogy with a form of La₃Ir, in space group Pnma, lies 36 meV per atom below the crystal.", "DFT often gives a metal weak moments that the real one lacks, so this one's may not be real."]}, "run_times": {"this_property": ["r²SCAN single point with band energies, 8 runs (8 atoms, 432 k-points, spin-polarised): from 42 s (bands at 66 k-points) to 1.9 min (bands at 320 k-points) on 16 vCPUs, summing to 7.9 min.", "BoltzTraP2, band interpolation and Boltzmann transport, 4 runs (8 atoms): from 5 s (16 bands, 66 irreducible k-points) to 11 s (18 bands, 1,020 irreducible k-points) on 4 vCPUs (AMD EPYC), summing to 27 s.", "Together these used 2.1 vCPU-hours."]}}